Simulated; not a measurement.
{"formula": "KAgO", "space_group": "I4/mmm", "property": "point defect", "of": {"defect": "Nd on Ag's site"}, "method": {"name": "DD-RSH-CAM supercell at one k-point, with the atoms held where r²SCAN left them after a search in PBEsol, and corrected for its size, with the 4f electrons of Nd held in the core, as many as Nd³⁺ has", "program": "VASP 6.6.1, with our DFT code for the band gap and the permittivities, and pydefect 0.10.1 for the correction", "known_error": "This sort of defect wasn't checked systematically, but donors' levels deeper than 0.1 eV were 0.4 eV from measured ones on average, and anion vacancies' 0.2 eV; any level at which the 4f shell of Nd gains or loses an electron is missing, and so is any charge that needs one."}, "notes": ["Charges from +2 to 0 were calculated, in a supercell of 48 atoms whose images lie 10.9 Å apart. There, at one mean-value k-point, away from Γ, VASP relaxed nine defect structures with PBEsol, and then, with r²SCAN, the best at each charge that the defect held. A relaxation stops, often at its first step in the second functional, once it is predicted to gain under 4 meV more in the first or 8 meV in the second, and that gain is counted. One that runs out of steps may have up to 50 meV left. The size correction (after Kumagai and Oba) uses a static permittivity of 5.0 to 6.3 by axis.", "Only the nearest neighbours are listed, so longer bonds may be left out.", "In our tests on nine oxides of Zn, Cd or main-group metals, DD-RSH-CAM's gap was always wider than the measured one, by 0.7 eV on average. So this gap may be too wide, and levels may lie nearer one edge or both than is given.", "The remaining notes are on the crystal's structure and ground state.", "r²SCAN puts Cu's and Ag's filled d levels too high, so such a compound's gap is typically 0.8 to 1.5 eV too narrow, and can close."], "caution": "Some of these results are doubtful; see the notes after them.", "values": {"host_band_gap_eV": 4.25, "stable_charges": [2, 1, 0], "further_charges_may_be_stable": true, "transition_levels": [{"charges": "+2/+1", "above_valence_band_eV": 2.41, "below_conduction_band_eV": 1.84}, {"charges": "+1/0", "above_valence_band_eV": 3.33, "below_conduction_band_eV": 0.92}]}, "structure": {"cell": {"a": 9.837, "c": 5.447}, "sites": [["K", "8i", 0.3213, 0, 0], ["Ag", "8h", 0.3513, 0.3513, 0], ["O", "8j", 0.2049, 0.5, 0]], "relaxed_in": "r²SCAN", "starting_structure": "a measured one from the Crystallography Open Database"}, "ground_state": {"method": "r²SCAN", "program": "our DFT code", "energy_above_hull_meV_per_atom": 0, "magnetic_order": "none"}, "notes_on_the_results": {"notes": ["VASP then ran DD-RSH-CAM on three of the defect's structures and on the perfect cell, with the atoms held. Those are the states that were stable in r²SCAN or might become so, and the hybrid hasn't tested any other charge. The valence-band top is the perfect cell's highest level, moved by r²SCAN's step from its k-point to the true top, and the gap of 4.3 eV is DD-RSH-CAM's by our DFT code. DD-RSH-CAM's share of exact exchange falls from 100% at short range to 27% at long range, which is the inverse of the crystal's electronic permittivity, and is half way between at 0.4 Å.", "As the Fermi level rises through the gap, the defect's charge goes from +2 to +1, then 0. (+2/+1) lies 2.41 eV above the valence-band top and 1.84 eV below the conduction-band bottom. (+1/0) lies 3.33 eV above the valence-band top and 0.92 eV below the conduction-band bottom. No negative state was found to be stable in the gap.", "Counting from the valence-band top, the study from r²SCAN's energies, in HSE06's gap of 2.9 eV, has (+2/+1) at 1.58 eV; (+1/0) at 2.35 eV. That puts (+2/+1) 1.36 eV and (+1/0) 0.59 eV below HSE06's conduction-band bottom.", "At a charge of +2, it has 2 O at 2.09 Å, where Ag had 2 O at 2.05 Å, and lies 1.1 Å off the site. At a charge of +1, with one unpaired electron and 49% of the atoms' spin on one Nd, it has 2 O at 2.14 Å, where Ag had 2 O at 2.05 Å, and lies 1.0 Å off the site. At a charge of 0, it has 2 O at 2.14 Å, where Ag had 2 O at 2.05 Å, and lies 0.9 Å off the site.", "At a charge of +2, DD-RSH-CAM leaves a force of 1.7 eV/Å, net of any in the perfect cell, on an atom, so that state might gain up to some tenths of an eV by relaxing.", "The 4f electrons of Nd are held in the core, so any band edge, level or trapping that they would bring is left out. No run was made at a negative charge, since the search stops where PBEsol shows no level of the defect's own for more electrons, so such a state isn't ruled out."]}, "run_times": {"this_property": ["Our DFT code, r²SCAN DFPT permittivity and Born charges with their ground state (12 atoms, 81 k-points, further k-points of its own for the field's response): 11 s on 16 vCPUs (AMD EPYC).", "Our DFT code, RPA@r²SCAN dielectric matrix at one q-point with its ground state (12 atoms, 3 k-points, 1,099 empty bands, 150 eV screening cutoff): 46 s on 16 vCPUs (Intel Xeon).", "Our DFT code, DD-RSH-CAM single point (12 atoms, 45 k-points): 46 s on 16 vCPUs (Intel Xeon).", "Our DFT code, DD-RSH-CAM's screened stand-in single point with band energies (12 atoms, 45 k-points, bands at 2 k-points): 2.5 min on 16 vCPUs (Intel Xeon).", "Our DFT code, r²SCAN single point (12 atoms, 45 k-points): 5 s on 4 vCPUs (Intel Xeon).", "Our DFT code, HSE06 single point with band energies (12 atoms, 45 k-points, bands at 2 k-points): 47 s on 16 vCPUs (Intel Xeon).", "Our DFT code, r²SCAN single point with band energies (12 atoms, 81 k-points, bands at 4 k-points): 7 s on 4 vCPUs (Intel Xeon).", "Our DFT code, r²SCAN DFPT Γ-point phonons, permittivity and Born charges with their ground state (12 atoms, 81 k-points, further k-points of its own for the field's response): 36 s on 16 vCPUs (AMD EPYC).", "pydefect, finite-size charge corrections, 9 runs: 2 to 3 s each on 4 vCPUs (Intel Xeon), summing to 19 s.", "Its runs, timed or not, include those on the perfect crystal, and the semilocal search for the defect's structures."]}}